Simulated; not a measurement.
{"formula": "Si3N4", "crystal": "β-Si3N4", "space_group": "P6_3/m", "property": "how much a point defect lowers the lattice thermal conductivity", "of": {"defect": "Ta on Si's site", "site": "6h (0.1754, 0.406, 0.25)", "charge": 1, "unpaired_electrons": 0, "guest's_distance_from_that_site_in_r²SCAN_Å": 0.12, "masses_amu": {"Ta": 180.9, "Si": 28.1}, "1e20_per_cm3_as_percent_of_the_atoms": 0.1}, "series": ["Defects on Si's site in β-Si3N4, at a charge of +1, as scatterers of heat", "Ta on Si's site in β-Si3N4, at each charge, as a scatterer of heat", "Ta on Si's site in different crystals, at a charge of +1, as a scatterer of heat"], "method": {"programs": "VASP 6.6.1 for the forces, phono3py 4.13 for three-phonon scattering and the Boltzmann equation, FourPhonon 1.3 for four-phonon scattering, and our own scripts for the sum over the three lowest branches, isotope scattering (by Tamura's formula), relaxations, force constants and T-matrix", "steps": ["The defect's spin and starting structure were taken from a separate search of ours in VASP, among several structures. By that search's energies in r²SCAN, set against HSE06's band edges, this is its stable charge for Fermi levels from 0 to 3.19 eV above the valence-band top, in a gap of 5.77 eV.", "It was relaxed in r²SCAN in supercells of 84 and 210 sites, and from r²SCAN's structure in HSE06 and in PBEsol in 84, each at that method's own lattice constants, in a uniform background charge. Its distances and stretching constants are given for the large supercell in r²SCAN, and for the small one in the other two.", "In each of those, force constants were calculated for the guest and its first neighbours, and for any far-moved or spin-bearing atoms and their neighbours, by moves of ±0.02 Å, with symmetry used for equivalent atoms. In r²SCAN's small supercell that was done for the nearest 17 atoms, out to about the second neighbours, and every method takes the outer ones' part from there. HSE06 and PBEsol take the change from the small supercell to the large one from r²SCAN. Further out, to about 9 Å, the change in the force constants comes from the defect's strain and the pure crystal's third-order constants.", "Each phonon's rate of scattering is the T-matrix's, which holds to all orders for one defect in an endless crystal (after Mingo and others, 2010). It's averaged over the defect's orientations, multiplied by the concentration, and added to the phonon's other rates. A rate that is given for a frequency is a weighted mean over the phonons within about 12% of it, each scaled to it as the fourth power (or within about 20% and as the square, for the pure crystal's). So near a sharp resonance it can be far from the rate at that very frequency. Mass and bonds interfere, so their separate parts don't add up to the whole. A resonance here is a frequency at which one scattering channel's phase shift rises through an odd multiple of π/2, where that channel scatters as strongly as it can. It may be sharp or very broad, and is counted only if the shift goes on by at least 0.1π before it falls back. The shifts are found with the crystal's spectrum smoothed over about 0.2% of its highest frequency, so a resonance that needs a sharper feature of that spectrum, such as a flat band's edge, isn't counted. In 200 tests on coarser grids of frequencies and wavevectors, 96% gave the same result within 3%. In the others the lowest resonance moved by up to 60%, or was found on only one grid.", "The pure crystal was relaxed in each method, at 0 K and with no thermal expansion. HSE06's was relaxed in r²SCAN with the hybrid's change in the forces and stress added, as found in a supercell of 84 atoms.", "Its harmonic force constants come from moving each atom by ±0.02 Å, in r²SCAN in a supercell of 210 atoms. HSE06's and PBEsol's are those, plus the method's own difference from r²SCAN in 84 atoms. Each supercell has one k-point, away from Γ, and a cutoff of 420 eV. The dipoles' long-range part has VASP's Born charges in PBEsol, and the electronic permittivity in r²SCAN from our DFT code. It's multiplied by 1.01 in HSE06 and 0.93 in PBEsol, as fitted to their distant force constants.", "Its third- and fourth-order constants were fitted to the forces in small, randomly shaken supercells, in r²SCAN and in PBEsol. HSE06 has no fit of its own. It takes r²SCAN's, with the third order multiplied by 1.01, the ratio of the two methods' cubic forces in one shaken supercell.", "The conductivity is the lattice's alone, with three-phonon, four-phonon and natural isotope scattering, and is a mean over directions unless one is named. Relaxation times were summed over a mesh of 1,701 wavevectors, except in the three lowest branches, which our own script summed over 6,000 distinct ones that crowd towards Γ. There the three- and four-phonon rates are interpolated, with the three-phonon ones near Γ calculated on meshes two and four times as fine. For longer waves than were calculated, both are taken to fall as the square of the frequency. What the full solution of the Boltzmann equation adds to the relaxation times' result was taken from a mesh of 275 wavevectors, and the tunnelling between branches was added."], "known_error": "This method missed our pass mark against measurements at 300 K. For 11 impurities that give few free carriers, r²SCAN's added thermal resistivity is typically off by a factor of 1.6, either way, where the mark was 1.5. The worst three are off by 2.5 to 3, and the conductivity itself typically by 22%. Of 21 pairs of their samples that differ clearly, 15 are in the right order. A twelfth impurity gave no result. It's much worse for dopants that give free carriers. For five in Si, 3C-SiC and GaN, the measured added resistivity is typically four times r²SCAN's, and can be far more, probably because the carriers' own scattering is left out. So these values aren't those of a crystal with that many free carriers. The change in the force constants is cut off beyond the nearest atoms, in every method alike. Against r²SCAN's own forces for a frozen sound wave, on ten dopants, that put the bonds' part of the scattering off by about 10% in the middle of the acoustic band, and by a typical factor of 1.5 (2.7 at worst) at the lowest frequencies tested, either way. Against published calculations of 12 defects, r²SCAN's added resistivity is within 40% for nine. For three shallow dopants it's about two to four times smaller than theirs, which we haven't explained."}, "results": {"r²SCAN": {"mean_conductivity_at_300_K_without_free_carriers_W_per_m_K": {"pure": 208, "1e17 per cm³": 206, "1e18 per cm³": 193, "1e19 per cm³": 143, "1e20 per cm³": 65.3, "1e21 per cm³": 21.3}, "defects_per_cm3_that_lower_it_by": {"a tenth": 1.6e+18, "half": 3.1e+19}, "with_1e20_defects_per_cm3": {"fall_at_300_K_percent": 69, "added_thermal_resistivity_at_300_K_m_K_per_kW": 11, "conductivity_at_300_K_with_part_of_the_scattering_W_per_m_K": {"the change of mass alone": 73.2, "the change of the bonds alone": 120}, "other_conductivities_W_per_m_K": {"across c, at 300 K": {"pure": 143, "with_defects": 48.8}, "along c, at 300 K": {"pure": 337, "with_defects": 98.3}, "at 200 K": {"pure": 395, "with_defects": 86.2}, "at 400 K": {"pure": 137, "with_defects": 53.6}, "at 600 K": {"pure": 80.8, "with_defects": 39.9}, "with boundaries that limit free paths to 20 nm, at 300 K": {"pure": 25.1, "with_defects": 17.3}, "with boundaries that limit free paths to 100 nm, at 300 K": {"pure": 66.8, "with_defects": 30.0}, "with boundaries that limit free paths to 1000 nm, at 300 K": {"pure": 143, "with_defects": 41.3}}, "below_which_half_of_the_heat_is_carried_by_relaxation_times_at_300_K": {"frequency_THz": {"pure": 5.0}, "free_path_nm": {"pure": 260}}, "mean_scattering_rates_of_phonons_at_300_K_per_ns": {"2 THz": {"by_the_defects": 12, "by_their_mass_alone": 6.3, "by_their_bonds_alone": 0.79, "in_the_pure_crystal": 5.8}, "3 THz": {"by_the_defects": 340, "by_their_mass_alone": 83, "by_their_bonds_alone": 9.9, "in_the_pure_crystal": 13}, "4 THz": {"by_the_defects": 490, "by_their_mass_alone": 360, "by_their_bonds_alone": 15, "in_the_pure_crystal": 17}, "6 THz": {"by_the_defects": 120, "by_their_mass_alone": 150, "by_their_bonds_alone": 93, "in_the_pure_crystal": 37}, "8 THz": {"by_the_defects": 120, "by_their_mass_alone": 84, "by_their_bonds_alone": 96, "in_the_pure_crystal": 52}, "12 THz": {"by_the_defects": 110, "by_their_mass_alone": 71, "by_their_bonds_alone": 75, "in_the_pure_crystal": 86}}}, "lowest_resonance": {"frequency_THz": 3.3}, "the_guest's_neighbours": [{"to": "3 N", "distance_Å": 1.91, "stretching_constant_eV_per_Å2": 24.1}, {"to": "1 N", "distance_Å": 1.92, "stretching_constant_eV_per_Å2": 22.5}], "Si's_neighbours_in_the_pure_crystal": [{"to": "4 N", "distance_Å": 1.73, "stretching_constant_eV_per_Å2": 15.8}], "principal_stiffnesses_against_moving_that_atom_alone_eV_per_Å2": {"Ta": [36.6, 44.5, 53.0], "Si in the pure crystal": [33.6, 36.5, 38.8]}}, "HSE06": {"mean_conductivity_at_300_K_without_free_carriers_W_per_m_K": {"pure": 207, "1e17 per cm³": 206, "1e18 per cm³": 193, "1e19 per cm³": 142, "1e20 per cm³": 65.3, "1e21 per cm³": 21.3}, "defects_per_cm3_that_lower_it_by": {"a tenth": 1.6e+18, "half": 3.2e+19}, "with_1e20_defects_per_cm3": {"fall_at_300_K_percent": 68, "added_thermal_resistivity_at_300_K_m_K_per_kW": 10, "conductivity_at_300_K_with_part_of_the_scattering_W_per_m_K": {"the change of mass alone": 73.4, "the change of the bonds alone": 118}, "other_conductivities_W_per_m_K": {"across c, at 300 K": {"pure": 143, "with_defects": 48.9}, "along c, at 300 K": {"pure": 336, "with_defects": 98.1}, "at 200 K": {"pure": 391, "with_defects": 85.6}, "at 400 K": {"pure": 137, "with_defects": 53.8}, "at 600 K": {"pure": 81.0, "with_defects": 40.2}, "with boundaries that limit free paths to 20 nm, at 300 K": {"pure": 25.3, "with_defects": 17.5}, "with boundaries that limit free paths to 100 nm, at 300 K": {"pure": 67.2, "with_defects": 30.3}, "with boundaries that limit free paths to 1000 nm, at 300 K": {"pure": 143, "with_defects": 41.6}}, "below_which_half_of_the_heat_is_carried_by_relaxation_times_at_300_K": {"frequency_THz": {"pure": 5.0}, "free_path_nm": {"pure": 260}}, "mean_scattering_rates_of_phonons_at_300_K_per_ns": {"2 THz": {"by_the_defects": 12, "by_their_mass_alone": 6.2, "by_their_bonds_alone": 0.86, "in_the_pure_crystal": 6.0}, "3 THz": {"by_the_defects": 350, "by_their_mass_alone": 84, "by_their_bonds_alone": 11, "in_the_pure_crystal": 13}, "4 THz": {"by_the_defects": 480, "by_their_mass_alone": 360, "by_their_bonds_alone": 17, "in_the_pure_crystal": 17}, "6 THz": {"by_the_defects": 130, "by_their_mass_alone": 150, "by_their_bonds_alone": 97, "in_the_pure_crystal": 37}, "8 THz": {"by_the_defects": 120, "by_their_mass_alone": 84, "by_their_bonds_alone": 95, "in_the_pure_crystal": 53}, "12 THz": {"by_the_defects": 110, "by_their_mass_alone": 71, "by_their_bonds_alone": 74, "in_the_pure_crystal": 86}}}, "lowest_resonance": {"frequency_THz": 3.2}, "the_guest's_neighbours": [{"to": "3 N", "distance_Å": 1.91, "stretching_constant_eV_per_Å2": 24.6}, {"to": "1 N", "distance_Å": 1.92, "stretching_constant_eV_per_Å2": 22.8}], "Si's_neighbours_in_the_pure_crystal": [{"to": "4 N", "distance_Å": 1.73, "stretching_constant_eV_per_Å2": 16.1}], "principal_stiffnesses_against_moving_that_atom_alone_eV_per_Å2": {"Ta": [37.2, 45.6, 54.3], "Si in the pure crystal": [33.9, 37.0, 39.3]}}, "PBEsol": {"mean_conductivity_at_300_K_without_free_carriers_W_per_m_K": {"pure": 165, "1e17 per cm³": 164, "1e18 per cm³": 155, "1e19 per cm³": 117, "1e20 per cm³": 55.3, "1e21 per cm³": 18.2}, "defects_per_cm3_that_lower_it_by": {"a tenth": 1.9e+18, "half": 3.7e+19}, "with_1e20_defects_per_cm3": {"fall_at_300_K_percent": 66, "added_thermal_resistivity_at_300_K_m_K_per_kW": 12, "conductivity_at_300_K_with_part_of_the_scattering_W_per_m_K": {"the change of mass alone": 62.6, "the change of the bonds alone": 97.3}, "other_conductivities_W_per_m_K": {"across c, at 300 K": {"pure": 113, "with_defects": 41.2}, "along c, at 300 K": {"pure": 267, "with_defects": 83.6}, "at 200 K": {"pure": 306, "with_defects": 71.8}, "at 400 K": {"pure": 110, "with_defects": 45.5}, "at 600 K": {"pure": 65.5, "with_defects": 33.9}, "with boundaries that limit free paths to 20 nm, at 300 K": {"pure": 23.3, "with_defects": 16.2}, "with boundaries that limit free paths to 100 nm, at 300 K": {"pure": 59.0, "with_defects": 27.4}, "with boundaries that limit free paths to 1000 nm, at 300 K": {"pure": 118, "with_defects": 37.1}}, "below_which_half_of_the_heat_is_carried_by_relaxation_times_at_300_K": {"frequency_THz": {"pure": 4.9}, "free_path_nm": {"pure": 210}}, "mean_scattering_rates_of_phonons_at_300_K_per_ns": {"2 THz": {"by_the_defects": 19, "by_their_mass_alone": 8.1, "by_their_bonds_alone": 1.2, "in_the_pure_crystal": 7.8}, "3 THz": {"by_the_defects": 380, "by_their_mass_alone": 99, "by_their_bonds_alone": 12, "in_the_pure_crystal": 17}, "4 THz": {"by_the_defects": 420, "by_their_mass_alone": 400, "by_their_bonds_alone": 19, "in_the_pure_crystal": 21}, "6 THz": {"by_the_defects": 120, "by_their_mass_alone": 130, "by_their_bonds_alone": 100, "in_the_pure_crystal": 45}, "8 THz": {"by_the_defects": 120, "by_their_mass_alone": 79, "by_their_bonds_alone": 87, "in_the_pure_crystal": 66}, "12 THz": {"by_the_defects": 100, "by_their_mass_alone": 66, "by_their_bonds_alone": 59, "in_the_pure_crystal": 110}}}, "lowest_resonance": {"frequency_THz": 3.1}, "the_guest's_neighbours": [{"to": "3 N", "distance_Å": 1.91, "stretching_constant_eV_per_Å2": 23.7}, {"to": "1 N", "distance_Å": 1.93, "stretching_constant_eV_per_Å2": 21.5}], "Si's_neighbours_in_the_pure_crystal": [{"to": "4 N", "distance_Å": 1.74, "stretching_constant_eV_per_Å2": 15.6}], "principal_stiffnesses_against_moving_that_atom_alone_eV_per_Å2": {"Ta": [34.2, 43.3, 51.4], "Si in the pure crystal": [31.8, 35.1, 37.2]}}}, "agreement": "At 300 K, 1e20 of these defects per cm³ lower the mean conductivity by 69% in r²SCAN, 68% in HSE06 and 66% in PBEsol. So the methods agree closely on the added resistivity, whose largest value is 1.14 times the smallest. Beside that of the Si that it replaces, the guest's mean stiffness is 23% higher in r²SCAN, 24% higher in HSE06 and 24% higher in PBEsol. In every method the change of mass alone scatters more than that of the bonds. The lowest resonance is at 3.3 THz in r²SCAN, 3.2 THz in HSE06 and 3.1 THz in PBEsol.", "structure": {"host": {"cell_in_Å": {"r²SCAN": {"a": 7.605, "c": 2.906}, "HSE06": {"a": 7.598, "c": 2.902}, "PBEsol": {"a": 7.626, "c": 2.911}}, "sites_in_r²SCAN": [["Si", "6h", 0.1754, 0.406, 0.25], ["N", "2c", 0.3333, 0.6667, 0.25], ["N", "6h", 0.3303, 0.299, 0.25]], "starting_structure": "a measured one from the Crystallography Open Database"}, "the_guest's_place_in_r²SCAN_as_fractions_of_the_cell": [0.161, 0.408, 0.25], "nearby_atoms_in_r²SCAN_in_Å_from_the_guest_with_x_along_a_and_y_in_the_plane_of_a_and_b": [["Ta", 0.0, 0.0, 0.0], ["N", -0.8, -0.56, 1.65], ["N", -0.8, -0.56, -1.65], ["N", 0.37, 1.88, 0.0], ["N", 1.76, -0.76, 0.0], ["N", -2.37, 1.63, 0.0], ["Si", 0.12, -0.02, -3.01], ["Si", 0.12, -0.02, 3.01], ["Si", -1.08, 2.82, 0.0], ["Si", -2.19, -1.59, 1.51], ["Si", -2.19, -1.59, -1.51], ["Si", 1.99, 2.47, 0.0], ["Si", 2.58, -1.19, 1.49], ["N", -2.05, -2.46, 0.0], ["Si", 2.58, -1.19, -1.49], ["N", 0.32, 1.69, -2.9], ["N", 0.32, 1.69, 2.9]]}, "notes": {"on all the methods": ["These values are for this defect alone, spread at random, with no clusters or precipitates. The higher concentrations may be far more than the crystal can dissolve.", "A charged defect comes with free carriers or with other defects that balance its charge, and their own scattering is left out, as is any heat that carriers conduct. For a shallow dopant, the free carriers can scatter more than the dopant does.", "The charge's pull on the ions is included only within the supercell. In 16 tests in r²SCAN, carrying it on to 11 Å by Coulomb's law typically raised the added resistivity by about 10% (from −4 to +21%), so it's probably a little low here, unless other charges screen that pull. The rates at the lowest frequencies typically rose by half, and at most nearly threefold, while some others fell. In 56 more tests it moved the lowest resonance by over 10% in about a tenth, and at most by a factor of two.", "In r²SCAN the defect has less symmetry in the small supercell than in the large one. So where HSE06 and PBEsol split neighbours or stiffnesses that are alike in r²SCAN, that's probably their small supercell's doing.", "Spin–orbit coupling is left out.", "In r²SCAN, the added resistivity at 1e20 per cm³ changes by 1.5% without the finest mesh of wavevectors, by relaxation times, and by 0.18% if the second neighbours' own force constants come from the strain alone.", "Our conductivity of pure β-Si3N4 is about twice the measured one in r²SCAN and HSE06, and 1.5 times in PBEsol. Li and others (1999) found 69 W/(m K) across c and 180 along it, in single grains of a ceramic, and Tatsumi, Togo and Tanaka (arXiv:1612.08480), who quote that, calculated nearly the same. We haven't explained the gap, though fresh force constants in PBEsol gave our own value again within 5%. So our conductivities, and the shares by which defects lower them, may be much too high.", "The pure crystal's own force constants and scattering rates were calculated once beforehand, in 600 core-hours, which the runs below leave out.", "VASP prints its BRMIX warning once in a charged cell's first, rough run, since that starts from neutral atoms' density. That one is harmless."]}, "run_times": ["r²SCAN relaxation in VASP (84 atoms): 252 s on 16 vCPUs (AMD EPYC).", "r²SCAN force constants in VASP, 3 runs (84 atoms): 2,252 to 3,570 s each on 16 vCPUs (AMD EPYC).", "the change in the force constants, and the supercell's stability, 4 runs: 1 to 3 s each on 4 vCPUs (AMD EPYC).", "r²SCAN relaxation in VASP (210 atoms): 849 s on 32 vCPUs (AMD EPYC).", "r²SCAN force constants in VASP, 4 runs (210 atoms): 830 to 1,721 s each on 32 vCPUs (AMD EPYC, Intel Xeon).", "the T-matrix, and the Boltzmann equation in phono3py, 3 runs: 133 to 170 s each on 16 vCPUs (AMD EPYC, Intel Xeon).", "the scattering's phase shifts, for any resonances, 3 runs: 57 to 78 s each on 16 vCPUs (AMD EPYC, Intel Xeon).", "HSE06 relaxation in VASP (84 atoms): 407 s on 16 vCPUs (AMD EPYC).", "HSE06 force constants in VASP, 3 runs (84 atoms): 977 to 1,817 s each on 16 vCPUs (AMD EPYC, Intel Xeon).", "PBEsol relaxation in VASP (84 atoms): 147 s on 16 vCPUs (Intel Xeon).", "PBEsol force constants in VASP (84 atoms): 555 s on 16 vCPUs (Intel Xeon)."]}